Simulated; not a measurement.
{"formula": "YB2C", "space_group": "Pbam", "property": "vacancy", "of": {"defect": "C vacancy", "charge": 0}, "method": {"name": "r²SCAN supercell, relaxed in a fixed cell", "program": "dft", "known_error": "In 25 pure metals the vacancy's energy was 0.3 eV from the measured one on average and up to 1.1 eV off; no alloy or metallic compound was checked, and of magnetic compounds only two oxides, whose O vacancies were 0.3 and 0.9 eV too high."}, "notes": ["It is in a supercell of 64 atoms that repeats every 9.6 Å.", "Its cell was run without spin, so no moment was looked for.", "In the compound the chemical potential of C is at most its element's, and wherever it is lower, the vacancy costs less by as much."], "values": {"formation_energy_with_its_atom_put_in_its_element_eV": 2.63, "the_same_with_no_atom_moved_eV": 3.37, "element_as": "graphite (space group P6_3/mmc)", "change_of_net_moment_muB": null}, "structure": {"cell": {"a": 6.728, "b": 6.84, "c": 3.74}, "sites": [["Y", "4g", 0.1877, 0.1931, 0], ["B", "4h", 0.0971, 0.9056, 0.5], ["B", "4h", 0.152, 0.4672, 0.5], ["C", "4h", 0.0418, 0.6773, 0.5]], "relaxed_in": "r²SCAN", "starting_structure": "a calculated one from the Materials Cloud three-dimensional crystals database, as copied in the data set Massive Atomic Diversity"}, "ground_state": {"method": "r²SCAN", "program": "dft", "energy_above_hull_meV_per_atom": 0, "magnetic_order": "none"}, "notes_on_the_results": {"notes": ["Relaxing moves the nearest atoms: 3 B by up to 0.22 Å outwards.", "A learned potential (PET-OMat) gave DFT its first guess, and found no other low minimum by pushing the atoms around this vacancy."]}, "run_times": {"this_property": ["The learned potential PET-OMat, relaxations of a supercell with a vacancy (63 atoms, 1 defect position): 30 s on 16 vCPUs (AMD EPYC).", "r²SCAN relaxation in a fixed cell, 2 runs (3×3×3 k-mesh, 5 steps): 25 s (63 atoms) and 31 s (64 atoms) on 16 vCPUs (AMD EPYC).", "r²SCAN single point, 3 runs: from 11 s (16 atoms, 864 k-points) to 86 s (63 atoms, 6×6×6 k-mesh) on 16 vCPUs (AMD EPYC), summing to 1.9 min.", "r²SCAN single point (16 atoms, 108 k-points): 9 s on 4 vCPUs (AMD EPYC).", "Together these used 54 vCPU-minutes.", "Its runs, timed or not, include those on the perfect crystal, but not any shared ones behind its element's energy."]}}